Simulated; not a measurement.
{"formula": "Pd4Cu5Ge", "space_group": "P-1", "property": "orbital make-up of the electronic states", "method": {"name": "r²SCAN, with Löwdin's projections of the states", "program": "our DFT code", "known_error": "In our tests on 61 crystals, our DFT code and VASP agreed within 0.05 eV on a centre and 1 point on a share nine times in ten, but another choice of orbitals often changes a share by 10 to 60% of itself, and typically moves a centre by 0.1 eV, or by 0.3 for an early metal's d and 0.7 for a metal's p."}, "notes": ["Our DFT code projects the states on free atoms' orbitals, made orthogonal by Löwdin's method, and our own script averages over energy, so counts and shares are approximate.", "A shell's centre is the mean energy of the middle 80% of its filled states, over all its element's atoms, and its marks are the means around their 10% and 90% points. Its count includes its share of the bonds, so a formally empty shell has one too.", "Energies are from the Fermi level, and states are counted down to −12 eV, or −17 for Ge 4s and Ge 4p. A shell may have gaps between its marks, so its centre is a mean and needn't be a level. Weight in a distant band can pull a mark far out, and the centre too.", "Densities of states are of both spins, and are converged to about 5%, except beside narrow peaks and in dips. Those at the Fermi level are averaged over about 0.1 eV, so beside a steep edge they take in its tail.", "The rest of the states lies in shells that aren't named, such as most elements' outer s, or in no orbital, as between the atoms. Most metals' empty p shells aren't projected on, so their neighbours' counts and shares take in part of that weight."], "values": {"filled_shells": {"Pd 4d": {"electrons_per_atom": 9.4, "centre_eV": -3.25, "lower_mark_eV": -5.2, "upper_mark_eV": -1.2}, "Cu 3d": {"electrons_per_atom": 9.8, "centre_eV": -2.58, "lower_mark_eV": -4.3, "upper_mark_eV": -1.3}, "Ge 4s": {"electrons_per_atom": 1.5, "centre_eV": -9.4, "lower_mark_eV": -10.8, "upper_mark_eV": -2.0}, "Ge 4p": {"electrons_per_atom": 2.9, "centre_eV": -4.63, "lower_mark_eV": -6.8, "upper_mark_eV": -1.0}}, "states_at_the_fermi_level_per_eV_per_atom": 0.27, "mean_states_per_eV_per_atom_in_ranges_from_the_fermi_level": {"−1.5 to 0 eV": 0.94, "−0.3 to 0 eV": 0.27, "0 to 0.3 eV": 0.28, "0 to 1.5 eV": 0.3}, "shares_at_the_fermi_level_percent": {"Pd 4d": 28, "Cu 3d": 20, "Ge 4p": 14, "Ge 4s": 3, "the rest": 34}, "states_at_the_fermi_level_per_eV_per_atom_of_its_element": {"Pd 4d": 0.19, "Cu 3d": 0.11, "Ge 4s": 0.081, "Ge 4p": 0.38}}, "structure": {"cell": {"a": 4.412, "b": 5.277, "c": 6.106, "alpha": 75.97, "beta": 74.07, "gamma": 79.79}, "sites": [["Pd", "2i", 0.1824, 0.7895, 0.6151], ["Pd", "2i", 0.3761, 0.6008, 0.1988], ["Cu", "1a", 0, 0, 0], ["Cu", "2i", 0.219, 0.2827, 0.6011], ["Cu", "2i", 0.4117, 0.0831, 0.2009], ["Ge", "1c", 0, 0.5, 0]], "relaxed_in": "r²SCAN", "starting_structure": "a calculated one from the Alexandria database"}, "ground_state": {"method": "r²SCAN", "program": "our DFT code", "energy_above_hull_meV_per_atom": 28, "magnetic_order": "none"}, "notes_on_the_results": {"notes": ["Within 1.5 eV of the Fermi level the density of states, per eV and atom and averaged over about 0.1 eV, is highest (2.45) at the lower end of that range. Within 1.5 eV of the Fermi level it is lowest (0.26) at +0.35 eV."]}, "run_times": {"this_property": ["Our DFT code, r²SCAN single point with density of states (10 atoms, 378 k-points, 2,496-point k-mesh for the density of states): 85 s on 16 vCPUs (AMD EPYC)."]}}